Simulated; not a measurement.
{"formula": "Cs2RbAuF6", "space_group": "Fm-3m", "property": "magnetic ground state among collinear orders", "method": {"name": "r²SCAN", "program": "dft", "known_error": "On insulators without a U in our tests, it told rightly whether a magnet has a net moment or is an antiferromagnet in 124 of 135, missed measured ordered moments by 0.4 μB on average, and gave an order to 9 of 22 that really have none. Its competing phases and elements may have used any of our builds. Put on one zero, their energies agreed within 0.13 meV per atom in nine of ten, but about one magnetic run in fifty ended in another state."}, "notes": ["The moments are spins alone, and a site's is that within a sphere whose radius is about 0.4 of its atom's shortest bond.", "The values with spin–orbit coupling rest on a further run, with no atom moved and the spins started along c. All the others leave it out."], "caution": "Some of these results are doubtful; see the notes after them.", "values": {"magnetic_order": "antiferromagnetic", "kind_of_order_is_decided_in_this_method": true, "net_moment_μB_per_formula_unit": 0.0, "site_moments_μB": {"Au": [1.02, -1.02], "F": [0.14, -0.14]}, "with_spin_orbit": {"sizes_of_spin_moments_μB": {"Au": 1.0}}, "without_it_on_the_same_k_points": {"sizes_of_spin_moments_μB": {"Au": 1.02}}, "list_of_orders": [{"order": "the ground state's order (spins opposed in half of the Au–Au pairs at 6.70 Å)", "energy_meV_per_magnetic_atom": -3.9}, {"order": "parallel spins", "energy_meV_per_magnetic_atom": 0}, {"order": "spins opposed in 2/3 of the Au–Au pairs at 6.70 Å", "energy_meV_per_magnetic_atom": 0.0}, {"order": "no moments", "energy_meV_per_magnetic_atom": 740}]}, "structure": {"cell": {"a": 9.48}, "sites": [["Cs", "8c", 0.25, 0.25, 0.25], ["Rb", "4a", 0, 0, 0], ["Au", "4b", 0.5, 0.5, 0.5], ["F", "24e", 0.2769, 0, 0]], "relaxed_in": "r²SCAN", "starting_structure": "a calculated one from the Materials Project"}, "ground_state": {"method": "r²SCAN", "program": "dft", "energy_above_hull_meV_per_atom": 42}, "notes_on_the_results": {"notes": ["By their coarse meshes of k-points, the list's energies can be several meV off.", "Spins are opposed in half of the Au–Au pairs at 6.70 Å and in all at 9.48 Å. The spins form alternating (111) layers, 5.5 Å apart. With its spins parallel, the net moment is 2.00 μB per formula unit, which counts the spin outside the spheres too.", "This is the lowest state found from four collinear starts. The list's distances and energies, per Au, are from rougher runs with fewer k-points, on the structure relaxed from parallel spins. With the full k-points, and relaxed only where that promised a gain, this state lies 3.9 meV per Au below parallel spins. Relaxing this order promised next to no gain, so its structure is the one to which the parallel start relaxed. In the list, the state at +740 is a metal.", "Without a U, the gap in r²SCAN of a compound with moments on an open d shell can be several times too narrow."]}}